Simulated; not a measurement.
{"reaction": "ZnHI → Zn + HI", "what": "Reductive elimination of H–I from hydridoiodozinc, in the gas", "about": "Each species is calculated as one uncharged molecule in vacuum, in its lowest form found, whatever its form in a real solid, liquid or vapour. Molecules are chosen to fill series, and some have never been made.", "series": ["Reductive elimination of H–I from MHI, in the gas", "Reductive elimination of H–X from ZnHX, in the gas"], "method": {"program": "The DFT code, in Gaussian basis sets, with all electrons and scalar relativity (X2C).", "structures": "Shapes, conformers and spins were searched with the learned potential OrbMol-v2. The lowest few of each spin were then relaxed in PBE0-D3(BJ), which also gave the harmonic vibrations. That used x2c-TZVPPall on C and H, and the energies' basis on other atoms.", "energies": "Single points on those structures, each with a search for lower electronic states, in x2c-TZVPPall (quadruple zeta from K on) with added diffuse functions, and with no counterpoise correction. Open shells are unrestricted, and so is a singlet where that lowers it. Each species has the spin that is lowest in ωB97M-V, which is the main method. ωB97M(2) is a double hybrid.", "CCSD(T)": "On restricted Hartree–Fock orbitals, in x2c-TZVPPall, plus MP2's change on going to x2c-QZVPPall with added diffuse functions. Hf to Hg instead have cc-pwCVTZ-PP and cc-pwCVQZ-PP, with core potentials. The valence is correlated, with any shells just under it, and the rest is frozen. It isn't extrapolated to a complete basis.", "thermal_terms": "An ideal gas at 1 bar, of rigid rotors with PBE0-D3(BJ)'s unscaled harmonic vibrations. The entropy of modes under about 100 cm⁻¹ is damped by Grimme's formula. Only one conformer counts, so entropies and free energies of floppy molecules are rough. All the methods share these terms, and the spin–orbit shift.", "charges_and_bond_orders": "Intrinsic charges and spin populations come from the DFT code's own form of intrinsic atomic orbitals, and bond orders are Wiberg–Mayer indices in similar orbitals.", "spin_orbit_coupling": "Its shift is that of self-consistent two-component PBE0, in a triple-zeta basis with spin–orbit core potentials on heavy atoms. A light degenerate radical has its first-order lowering instead, and a free F, Cl or Br atom has its hydride's shift plus that lowering (an atom's from the DFT code's built-in PBE atom)."}, "check_against_measurements": "This reaction counts as unchecked, as the check had too few cases like it. On 16 measured enthalpies of reductive elimination (of H2, CH4, SiH4 or a halogen, mostly from groups 13 and 14), ωB97M-V is off by a mean of 11 kJ/mol (3.7%), and passes the marks that were set beforehand.", "check_of_the_search": "Of 139 random reactions that were searched again, with 2.5 times the effort and other random starts, 0 of 263 species and 2 of 32 saddles came out over 4 kJ/mol lower. The largest fall in a barrier was 41 kJ/mol (13%). The reaction enthalpies moved by a mean of 0.1 kJ/mol (0.04%). That leaves out 1 whose repeat hadn't ended.", "doubts": ["Some of these results are doubtful; see the notes after them."], "products_less_reactants": {"enthalpy_at_298_K_kJ_per_mol": {"ωB97M-V": 131.7, "PBE0-D3(BJ)": 135.6, "r²SCAN-D4": 149.3, "ωB97M(2)": 137.1, "CCSD(T)": 133.0}, "agreement": "The 5 values agree on its sign. They span 18 kJ/mol, or 13% of ωB97M-V's.", "its_parts_kJ_per_mol": {"ωB97M-V electronic energy": 133.1, "spin–orbit shift": -0.3, "PBE0-D3(BJ) zero-point energy": -4.6, "heating to 298 K": 3.5}, "PBE0-D3(BJ)_entropy_at_298_K_J_per_mol_K": 103, "ωB97M-V_Gibbs_energy_at_1_bar_kJ_per_mol": {"298 K": 101, "500 K": 80, "700 K": 60}, "D3(BJ)_dispersion's_part_of_PBE0's_value_kJ_per_mol": 3.5}, "barrier": {"path": "One step, in the reactant's spin, in which a hydrogen moves from the centre to the ligand, which leaves. No other mechanism was searched, and one may be faster.", "search": "It's the lowest found in 16 tries with the learned potential OrbMol-v2, refined in PBE0-D3(BJ). It was followed downhill to both sides in PBE0-D3(BJ) too.", "check_against_measurements": "This reaction counts as unchecked, as the check had too few cases like it. A check on 9 measured activation energies (of β-hydride elimination from alkyls of B, Al and Ga, and of the decay of SiH4, Si2H6 and GeH4) missed its marks, as only 5 gave a saddle in PBE0. With ωB97M-V added for such saddles, 9 of the same cases give one, and ωB97M-V is off by a mean of 10 kJ/mol (6.3%), and most on Si2H6, whose saddle lies under its products. Its changes between like molecules are 83% off, and too few are clear for a verdict.", "from_the_separate_reactants_to_the_saddle_without_tunnelling": {"enthalpy_at_298_K_kJ_per_mol": {"ωB97M-V": 271.8, "PBE0-D3(BJ)": 245.3, "r²SCAN-D4": 240.7, "ωB97M(2)": 278.2, "CCSD(T)": 254.5}, "agreement": "The 5 values agree on its sign. They span 37 kJ/mol, or 14% of ωB97M-V's.", "its_parts_kJ_per_mol": {"ωB97M-V electronic energy": 283.9, "spin–orbit shift": -3.7, "PBE0-D3(BJ) zero-point energy": -8.5, "heating to 298 K": 0.1}, "PBE0-D3(BJ)_entropy_at_298_K_J_per_mol_K": 19, "ωB97M-V_Gibbs_energy_at_1_bar_kJ_per_mol": {"298 K": 266, "500 K": 263, "700 K": 260}, "D3(BJ)_dispersion's_part_of_PBE0's_value_kJ_per_mol": -0.5}, "saddle_in_PBE0-D3(BJ)": {"imaginary_wavenumber_cm⁻¹": 828, "breaking": [{"bond": "Zn–H", "length_Å": 1.598, "order": 0.57}, {"bond": "Zn–I", "length_Å": 2.775, "order": 0.38}], "forming": [{"bond": "I–H", "length_Å": 2.299, "order": 0.38}], "moving_hydrogen's_intrinsic_charge_e": -0.18, "centre's_intrinsic_charge_e": 0.75, "atoms_Å": "Zn 0.000 0.000 0.000; H -0.037 1.527 0.471; I -2.196 1.668 -0.308"}}, "rates": {"method": "Transition-state theory for this one path, with no tunnelling or recrossing. It's capped where the step or its reverse would outrun the collisions of hard spheres 5 Å across. It's the forward rate alone, in the high-pressure limit, so a small molecule at a reactor's pressure can be far slower, and a surface far faster. The rates aren't checked against measurements, and an error of 10 kJ/mol changes one 8-fold at 300 °C. The methods share their entropies, whose error can be tenfold too, and isn't in the spread.", "200 °C": {"log10_of_the_rate_per_s": {"ωB97M-V": -16.0, "PBE0-D3(BJ)": -13.1, "r²SCAN-D4": -12.6, "ωB97M(2)": -16.7, "CCSD(T)": -14.1}, "spread_across_methods_in_powers_of_ten": 4.1, "in_ωB97M-V": {"set_by": "the saddle", "ΔH_kJ_per_mol": 270, "log10_of_the_prefactor_of_exp(−ΔH/RT)_per_s": 13.8}}, "300 °C": {"log10_of_the_rate_per_s": {"ωB97M-V": -10.8, "PBE0-D3(BJ)": -8.3, "r²SCAN-D4": -7.9, "ωB97M(2)": -11.3, "CCSD(T)": -9.2}, "spread_across_methods_in_powers_of_ten": 3.4, "in_ωB97M-V": {"set_by": "the saddle", "ΔH_kJ_per_mol": 269, "log10_of_the_prefactor_of_exp(−ΔH/RT)_per_s": 13.8}}, "400 °C": {"log10_of_the_rate_per_s": {"ωB97M-V": -7.1, "PBE0-D3(BJ)": -5.0, "r²SCAN-D4": -4.6, "ωB97M(2)": -7.5, "CCSD(T)": -5.7}, "spread_across_methods_in_powers_of_ten": 2.9, "in_ωB97M-V": {"set_by": "the saddle", "ΔH_kJ_per_mol": 268, "log10_of_the_prefactor_of_exp(−ΔH/RT)_per_s": 13.8}}}, "species": [{"species": "ZnHI", "name": "hydridoiodozinc", "formula": "HIZn", "spin": "singlet", "starts_relaxed": {"by the learned potential": 8, "by DFT, until clearly higher": 3}, "in_PBE0-D3(BJ)": {"bonds_to_the_centre": [{"ligand": "H", "count": 1, "distances_Å": {"Zn–H": 1.514}, "bond_order": 0.61, "relaxed_force_constant_N_per_m": 232, "ligand's_intrinsic_charge_e": -0.45}, {"ligand": "I", "count": 1, "distances_Å": {"Zn–I": 2.408}, "bond_order": 0.49, "relaxed_force_constant_N_per_m": 177, "ligand's_intrinsic_charge_e": -0.64}], "angles_degrees": {"H–Zn–I": [180]}, "centre's_charge_e": {"intrinsic": 1.09, "Bader": 0.76}, "dipole_moment_D": 1.24, "highest_filled_level_eV": -7.73, "orbital_gap_eV": 6.91, "zero_point_energy_kJ_per_mol": 18.6, "entropy_at_298_K_J_per_mol_K": 264, "strongest_harmonic_infrared_bands_[cm⁻¹,km/mol]": [[262, 14], [424, 104], [1992, 115]], "atoms_Å": "Zn 0.000 0.000 0.000; H 1.416 -0.129 0.520; I -2.253 0.205 -0.826"}}, {"species": "Zn", "name": "zinc atom", "formula": "Zn", "spin": "singlet", "spins_tried": ["singlet", "triplet"], "in_PBE0-D3(BJ)": {"dipole_moment_D": 0.0, "highest_filled_level_eV": -6.69, "orbital_gap_eV": 6.14, "zero_point_energy_kJ_per_mol": 0.0, "entropy_at_298_K_J_per_mol_K": 161, "atoms_Å": "Zn 0.000 0.000 0.000"}}, {"species": "HI", "name": "hydrogen iodide", "formula": "HI", "smiles": "I", "spin": "singlet"}], "notes_on_the_results": {"doubts": ["In ωB97M-V, the saddle is a mixture of spins (⟨S²⟩ is 0.31, against 0.00 for a pure singlet), and its energy isn't corrected for that."]}, "run_times": ["search over shapes, conformers and spins, with the learned potential OrbMol-v2, 2 runs (2 to 3 atoms): 10 s each on 4 vCPUs (AMD EPYC).", "PBE0-D3(BJ) relaxations and vibrations, in the DFT code, 3 runs (1 to 3 atoms): 7 to 99 s each on 4 vCPUs (AMD EPYC).", "single points in four functionals, with PBE0's charges and bond orders, in the DFT code, 4 runs (1 to 3 atoms): 8 to 80 s each on 4 vCPUs (AMD EPYC).", "PBE0 single points without and with spin–orbit coupling, in the DFT code, 4 runs (1 to 3 atoms): 3 to 27 s each on 4 vCPUs (AMD EPYC).", "CCSD(T) in a triple-zeta basis, and MP2 in a quadruple-zeta one, in the DFT code, 2 runs (3 atoms): 13 to 14 s each on 8 vCPUs (AMD EPYC).", "CCSD(T) in a triple-zeta basis, and MP2 in a quadruple-zeta one, in the DFT code, 2 runs (1 to 2 atoms): 3 s each on 4 vCPUs (AMD EPYC).", "search for the saddle point, with the learned potential OrbMol-v2 (3 atoms): 41 s on 4 vCPUs (AMD EPYC).", "PBE0-D3(BJ) saddle search and vibrations, in the DFT code (3 atoms): 333 s on 4 vCPUs (AMD EPYC)."]}